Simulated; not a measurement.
{"formula": "CaTiO3", "space_group": "I4/mcm", "property": "large polarons", "method": {"name": "r²SCAN, by Fröhlich's model and Feynman's solution of it, from the band masses, the Born charges and the vibrations at Γ", "program": "dft", "known_error": "In our tests on six simple semiconductors and halides, the electrons' coupling lay within 20% of the value that follows from measurements in five (listed by Devreese, arXiv:cond-mat/0004497) and was half of it in CuCl (whose measured phonon we took from memory), and holes, edges of d or f bands and compounds of Pb, Bi or Po weren't tested."}, "notes": ["The remaining notes are on the crystal's structure and ground state.", "The gap in r²SCAN is typically 20 to 30% too narrow, by our tests."], "caution": "Some of these results are doubtful; see the notes after them.", "structure": {"cell": {"a": 5.362, "c": 7.778}, "sites": [["Ca", "4b", 0, 0.5, 0.25], ["Ti", "4c", 0, 0, 0], ["O", "4a", 0, 0, 0.25], ["O", "8h", 0.1914, 0.6914, 0]], "relaxed_in": "r²SCAN", "starting_structure": "a calculated one from the Materials Project"}, "values": {"electron_frohlich_coupling": null, "electron_polaron_binding_meV": null, "electron_polaron_mass_m_e": null, "hole_frohlich_coupling": null, "hole_polaron_binding_meV": null, "hole_polaron_mass_m_e": null, "mean_longitudinal_polar_phonon_meV": null}, "ground_state": {"method": "r²SCAN", "program": "dft", "energy_above_hull_meV_per_atom": 18, "magnetic_order": "none"}, "notes_on_the_results": {"notes": ["A vibration at Γ is imaginary, at 106i cm⁻¹, so the crystal would distort. That vibration's kinetic energy is 90% O and 10% Ca. The model can't be solved with that vibration. ε∞, which doesn't depend on the vibrations, is 5.65.", "The remaining notes are on the crystal's structure and ground state.", "The crystal lies 18 meV per atom above another structure of this formula, a measured one (COD 1567488) in space group Pnma."]}, "run_times": {"this_property": ["r²SCAN DFPT Γ-point phonons, permittivity and Born charges with their ground state (10 atoms, 5×5×5 k-mesh, 6×6×6 k-mesh for the field's response in a reduced basis): 1.8 min on 16 vCPUs (Intel Xeon).", "r²SCAN single point with band energies, 5 runs (10 atoms, 75 k-points): from 2 s (bands at 1 k-point) to 9 s (bands at 92 k-points) on 4 vCPUs, summing to 21 s.", "Together these used 29 vCPU-minutes."]}}